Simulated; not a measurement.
{"material": "amorphous Ti₀.₈Y₀.₂O₁.₉ on monolayer WSe₂", "family": "amorphous insulators on monolayer channels", "design": {"channel": "WSe2", "host": "Ti", "guest": "Y", "share": 0.2, "nitrogen": 0}, "what": "one periodic stack of amorphous Ti₀.₈Y₀.₂O₁.₉ and monolayer WSe₂, with two interfaces", "formula": "Ti32W12Y8H8O80Se24", "method": "A stack is periodic, with one perfect trigonal prismatic sheet of 12 formula units between the two faces of a film of the insulator. The film was melted and quenched alone by the learned potential PET-MAD, with every mass set to 25 u, and four hydrogens on each face, which extra anions balance (two H₂O in an oxide). Restraints kept it within 21 Å, the anions apart, and each hydrogen on an anion near its face. That potential, with D3's dispersion, laid the sheet on the film and set the stack's height. Then r²SCAN+rVV10 relaxed its atoms for up to about eight steps at Γ, and r²SCAN at one other k-point lined up the sheet and the film's middle by the potentials at their atoms. The insulator's edges are medians over 6 cells of the glass alone, which PET-MAD quenched and r²SCAN relaxed. They are from PBE0 with 1/ε∞ of exact exchange, in one snapshot of PET-MAD's zero-point and 300 K vibrations. The sheet is cut from the 2H crystal, as r²SCAN+rVV10 relaxes that. Its edges are the free sheet's in HSE06, each moved as spin–orbit coupling moves r²SCAN's. The code is our DFT code, but for the crystal, the spin–orbit shifts and the glass's ε∞, which are VASP's.", "check_against_measurements": {"summary": "This method failed its check, against 20 barriers for holes by photoemission on MoS₂ and WS₂ of one or more layers. A change of insulator was 1.31 eV off (root mean square), where 0.5 was allowed and predicting no change gives 1.28. The values were 1.0 eV off, and the worst, one each of TiO₂ and ZnO, 2.5 eV. Three changes of channel on silica were 0.95 eV off, against 0.57. Six conduction edges by internal photoemission were from 0.4 eV too low to 1.4 eV too high. These figures are from before hydrogen was tethered to the anions in the melt. The channel's gap, which the barrier for electrons subtracts, is unchecked, as are the density, the permittivity and the bonds.", "properties": {}}, "caveats": ["The barriers rest on the dipoles of the film's faces, which the potential and the assumed amount of hydrogen set, and the standard errors leave that out. The potential feels no long-range field, and nothing keeps a film unpolarised. So a stack's barriers are for the film's middle, between faces whose own can differ by 2 eV. An insulator that is grown on a sheet may meet it quite differently, and its screening of the sheet's gap isn't included.", "A stack has a gap if r²SCAN gives it over 0.3 eV at its one k-point. The others are averaged in, and the mean is unsound if they are the majority.", "By our own rule, a cell is partly crystallised if its cations' strongest Bragg peak is over half a perfect crystal's. Glassy ones have 0.15 to 0.4 of it, and some lie between.", "The hybrid's gaps of these glasses can miss those of real films by about 2 eV either way. Silica's is 9.9 eV against a measured 8.9 (Afanas'ev and Stesmans, 2000).", "The quick quench leaves defects in some films, such as molecules of water, or silicon with under four anions."], "this_stack": {"electron_barrier_ev": 0.133, "hole_barrier_ev": 3.029, "r2scan_gap_at_one_k_point_ev": 1.428}, "mean_of_all_stacks": {"electron_barrier_ev": 0.251, "hole_barrier_ev": 2.912, "percent_with_a_gap": 100.0}, "partly_crystallised": false, "strongest_bragg_peak_of_the_cations": 0.28, "closest_pair_across_without_hydrogen": {"atoms": "Se–O", "angstrom": 3.05}, "hydrogens_on_no_anion": 0, "oxygens_with_two_or_more_hydrogens": 1, "quench_ps": 14.7, "structure_from_learned_potential": {"lattice_angstrom": [[11.424, 0.0, 0.0], [-5.712, 9.894, 0.0], [0.0, 0.0, 22.863]], "sites_fractional": [["W", 0.1799, 0.6562, 0.0695], ["Se", 0.8473, 0.3228, 0.9973], ["Se", 0.846, 0.3233, 0.1419], ["W", 0.3456, 0.9885, 0.0696], ["Se", 0.0126, 0.6549, 0.9963], ["Se", 0.0129, 0.6568, 0.1413], ["W", 0.179, 0.1557, 0.0691], ["Se", 0.846, 0.8224, 0.9951], ["Se", 0.8463, 0.8198, 0.1391], ["W", 0.3459, 0.4895, 0.0695], ["Se", 0.0132, 0.1566, 0.9962], ["Se", 0.0121, 0.1548, 0.1418], ["W", 0.5129, 0.8222, 0.0696], ["Se", 0.1794, 0.4894, 0.9968], ["Se", 0.1794, 0.4897, 0.1426], ["W", 0.5125, 0.3232, 0.0694], ["Se", 0.1807, 0.9899, 0.9958], ["Se", 0.1787, 0.9886, 0.1414], ["W", 0.678, 0.6547, 0.0681], ["Se", 0.3461, 0.3229, 0.9966], ["Se", 0.3455, 0.3224, 0.1421], ["W", 0.8465, 0.9892, 0.0682], ["Se", 0.5116, 0.6558, 0.9962], ["Se", 0.5135, 0.6559, 0.1421], ["W", 0.6796, 0.1559, 0.0695], ["Se", 0.3474, 0.823, 0.9974], ["Se", 0.346, 0.8223, 0.1425], ["W", 0.8457, 0.4897, 0.0692], ["Se", 0.5117, 0.1552, 0.9973], ["Se", 0.5126, 0.1562, 0.142], ["W", 0.0138, 0.8227, 0.0678], ["Se", 0.679, 0.4883, 0.9961], ["Se", 0.6791, 0.4899, 0.1417], ["W", 0.0136, 0.3226, 0.0698], ["Se", 0.679, 0.9892, 0.9964], ["Se", 0.6798, 0.9894, 0.1415], ["Ti", 0.8231, 0.7031, 0.6871], ["O", 0.122, 0.7571, 0.5696], ["Ti", 0.8948, 0.5386, 0.762], ["Y", 0.5621, 0.075, 0.6408], ["O", 0.6666, 0.5386, 0.6686], ["O", 0.4616, 0.2037, 0.8019], ["O", 0.2044, 0.6158, 0.2895], ["O", 0.8845, 0.5405, 0.4714], ["O", 0.1194, 0.2283, 0.3727], ["Y", 0.1843, 0.9562, 0.6216], ["Ti", 0.3382, 0.4155, 0.4888], ["O", 0.4584, 0.0717, 0.4468], ["O", 0.2142, 0.6218, 0.6544], ["O", 0.9672, 0.5772, 0.8338], ["O", 0.3395, 0.9181, 0.676], ["Ti", 0.3838, 0.0513, 0.7529], ["O", 0.9061, 0.9896, 0.4827], ["Ti", 0.3109, 0.9395, 0.3965], ["O", 0.1779, 0.8455, 0.3356], ["O", 0.9756, 0.3532, 0.2854], ["O", 0.6785, 0.1495, 0.5489], ["Ti", 0.6034, 0.9772, 0.358], ["Ti", 0.7363, 0.8428, 0.4654], ["Y", 0.9058, 0.1378, 0.4182], ["Ti", 0.5312, 0.7706, 0.5923], ["O", 0.4005, 0.7886, 0.5566], ["O", 0.0624, 0.9668, 0.2787], ["Ti", 0.5314, 0.1536, 0.515], ["O", 0.319, 0.5091, 0.4304], ["O", 0.7161, 0.3864, 0.7643], ["O", 0.3264, 0.111, 0.3637], ["O", 0.6215, 0.0653, 0.8473], ["Ti", 0.6949, 0.522, 0.4818], ["O", 0.1252, 0.1182, 0.6225], ["O", 0.4571, 0.6335, 0.6504], ["Ti", 0.4997, 0.5394, 0.3925], ["O", 0.6483, 0.4994, 0.3907], ["O", 0.6011, 0.8607, 0.3022], ["O", 0.625, 0.9176, 0.6342], ["O", 0.6203, 0.7242, 0.3939], ["O", 0.8732, 0.9058, 0.3635], ["O", 0.8871, 0.0145, 0.8445], ["O", 0.0757, 0.3856, 0.6192], ["Ti", 0.7178, 0.8039, 0.3208], ["O", 0.6064, 0.3233, 0.481], ["O", 0.2913, 0.3628, 0.6858], ["O", 0.5242, 0.519, 0.4847], ["O", 0.2159, 0.816, 0.4584], ["O", 0.1011, 0.6883, 0.7445], ["Ti", 0.1699, 0.1822, 0.7111], ["O", 0.7192, 0.533, 0.5585], ["O", 0.5567, 0.1011, 0.7361], ["Ti", 0.268, 0.477, 0.636], ["O", 0.726, 0.6594, 0.2891], ["O", 0.6883, 0.9709, 0.4279], ["O", 0.1752, 0.1812, 0.792], ["Ti", 0.0308, 0.0117, 0.8086], ["O", 0.597, 0.2925, 0.6421], ["Ti", 0.5382, 0.6885, 0.733], ["O", 0.4121, 0.5001, 0.3264], ["O", 0.8589, 0.3123, 0.4001], ["O", 0.0845, 0.5402, 0.3902], ["O", 0.7704, 0.0437, 0.7411], ["Ti", 0.114, 0.7596, 0.8243], ["Ti", 0.8648, 0.242, 0.5702], ["O", 0.2937, 0.8871, 0.7883], ["O", 0.3878, 0.7121, 0.7489], ["Y", 0.2023, 0.4544, 0.341], ["O", 0.3142, 0.4594, 0.5633], ["O", 0.8799, 0.4162, 0.5881], ["Ti", 0.0239, 0.8807, 0.3522], ["O", 0.3092, 0.1297, 0.7021], ["Y", 0.5422, 0.2662, 0.3844], ["O", 0.8407, 0.248, 0.8054], ["Ti", 0.739, 0.4509, 0.6213], ["O", 0.6823, 0.321, 0.8826], ["O", 0.9366, 0.7017, 0.3759], ["O", 0.0748, 0.8925, 0.842], ["O", 0.9005, 0.5762, 0.667], ["O", 0.9722, 0.4303, 0.7199], ["O", 0.2079, 0.7331, 0.8826], ["O", 0.7942, 0.1972, 0.6537], ["O", 0.0149, 0.9867, 0.7304], ["O", 0.0998, 0.9676, 0.5371], ["O", 0.0159, 0.2064, 0.7055], ["O", 0.9326, 0.8351, 0.6367], ["Ti", 0.8852, 0.239, 0.7222], ["O", 0.7176, 0.7841, 0.7047], ["Ti", 0.0594, 0.0981, 0.5452], ["Ti", 0.9812, 0.46, 0.4583], ["O", 0.4071, 0.0757, 0.5715], ["O", 0.7929, 0.7142, 0.4705], ["Y", 0.0058, 0.7836, 0.4857], ["O", 0.7189, 0.38, 0.3156], ["O", 0.803, 0.1081, 0.3333], ["O", 0.8683, 0.6838, 0.7614], ["O", 0.416, 0.8784, 0.3725], ["O", 0.9082, 0.1053, 0.5787], ["O", 0.131, 0.5542, 0.507], ["O", 0.1849, 0.2223, 0.49], ["O", 0.6045, 0.8166, 0.8093], ["Ti", 0.2338, 0.7293, 0.5245], ["Ti", 0.7314, 0.0072, 0.8165], ["Ti", 0.7955, 0.5654, 0.3253], ["O", 0.5108, 0.5393, 0.7617], ["O", 0.6032, 0.1335, 0.3371], ["Y", 0.8576, 0.9857, 0.6629], ["Ti", 0.0261, 0.509, 0.6455], ["O", 0.945, 0.5913, 0.2818], ["O", 0.8348, 0.938, 0.2554], ["Ti", 0.6366, 0.2268, 0.8144], ["Ti", 0.8026, 0.2661, 0.3263], ["Ti", 0.0976, 0.6562, 0.3271], ["O", 0.11, 0.9707, 0.4188], ["Y", 0.5154, 0.3675, 0.7216], ["O", 0.9452, 0.2901, 0.4964], ["O", 0.6475, 0.7927, 0.5331], ["Ti", 0.2228, 0.1707, 0.4074], ["O", 0.3853, 0.3246, 0.4202], ["Ti", 0.2753, 0.7588, 0.7186], ["H", 0.9312, 0.9587, 0.2551], ["H", 0.1355, 0.972, 0.2557], ["H", 0.9926, 0.4311, 0.2621], ["H", 0.8008, 0.9279, 0.216], ["H", 0.6725, 0.2649, 0.9158], ["H", 0.5167, 0.7974, 0.8236], ["H", 0.9016, 0.3225, 0.8301], ["H", 0.1606, 0.642, 0.8974]]}, "structure_after_r2scan": {"lattice_angstrom": [[11.424, 0.0, 0.0], [-5.712, 9.894, 0.0], [0.0, 0.0, 22.863]], "sites_fractional": [["W", 0.1958, 0.6322, 0.0722], ["Se", 0.8623, 0.2994, 0.9988], ["Se", 0.8612, 0.2982, 0.1445], ["W", 0.3625, 0.9645, 0.0719], ["Se", 0.0272, 0.6298, 0.9994], ["Se", 0.0288, 0.6323, 0.1448], ["W", 0.1956, 0.132, 0.0713], ["Se", 0.8616, 0.7978, 0.9979], ["Se", 0.8634, 0.7978, 0.1437], ["W", 0.3619, 0.465, 0.072], ["Se", 0.029, 0.132, 0.9981], ["Se", 0.0288, 0.1318, 0.1442], ["W", 0.5278, 0.7975, 0.0722], ["Se", 0.1956, 0.4657, 0.9988], ["Se", 0.1948, 0.4647, 0.1452], ["W", 0.5285, 0.2987, 0.072], ["Se", 0.1962, 0.9647, 0.9982], ["Se", 0.1952, 0.9647, 0.1441], ["W", 0.6951, 0.632, 0.0719], ["Se", 0.3625, 0.299, 0.9986], ["Se", 0.3614, 0.298, 0.145], ["W", 0.8624, 0.9649, 0.071], ["Se", 0.5283, 0.6317, 0.9988], ["Se", 0.5283, 0.6313, 0.1454], ["W", 0.6944, 0.1324, 0.0712], ["Se", 0.3631, 0.7985, 0.9991], ["Se", 0.3619, 0.7983, 0.1457], ["W", 0.8607, 0.4652, 0.0722], ["Se", 0.527, 0.1314, 0.9987], ["Se", 0.5285, 0.1319, 0.145], ["W", 0.0287, 0.798, 0.071], ["Se", 0.6948, 0.4664, 0.9991], ["Se", 0.6947, 0.4656, 0.1455], ["W", 0.0287, 0.2985, 0.0716], ["Se", 0.6944, 0.9646, 0.9985], ["Se", 0.6947, 0.9662, 0.1434], ["Ti", 0.8187, 0.7096, 0.6856], ["O", 0.1163, 0.7643, 0.5681], ["Ti", 0.8899, 0.5464, 0.7627], ["Y", 0.5555, 0.0807, 0.6396], ["O", 0.6614, 0.5437, 0.6678], ["O", 0.4573, 0.2109, 0.8018], ["O", 0.2052, 0.6241, 0.2887], ["O", 0.8775, 0.5435, 0.4693], ["O", 0.1139, 0.232, 0.3714], ["Y", 0.1818, 0.966, 0.6195], ["Ti", 0.3335, 0.4222, 0.4875], ["O", 0.4556, 0.0776, 0.4457], ["O", 0.2076, 0.6287, 0.6547], ["O", 0.9614, 0.5871, 0.8343], ["O", 0.3331, 0.9254, 0.6748], ["Ti", 0.3784, 0.0602, 0.7522], ["O", 0.8995, 0.9972, 0.4808], ["Ti", 0.3069, 0.9454, 0.3955], ["O", 0.1717, 0.8497, 0.336], ["O", 0.9752, 0.3625, 0.2868], ["O", 0.6727, 0.156, 0.548], ["Ti", 0.597, 0.9815, 0.3555], ["Ti", 0.7308, 0.8486, 0.4637], ["Y", 0.8993, 0.1402, 0.4138], ["Ti", 0.526, 0.7777, 0.5912], ["O", 0.3951, 0.7985, 0.5571], ["O", 0.0569, 0.9679, 0.2781], ["Ti", 0.5266, 0.1602, 0.5138], ["O", 0.3141, 0.5146, 0.4286], ["O", 0.7114, 0.3942, 0.7645], ["O", 0.3213, 0.1155, 0.3637], ["O", 0.6158, 0.0692, 0.8443], ["Ti", 0.6905, 0.5276, 0.4803], ["O", 0.1208, 0.126, 0.6207], ["O", 0.4513, 0.6411, 0.6494], ["Ti", 0.4943, 0.5447, 0.3914], ["O", 0.6444, 0.5053, 0.3907], ["O", 0.5955, 0.8637, 0.3007], ["O", 0.6199, 0.9244, 0.633], ["O", 0.615, 0.7295, 0.3935], ["O", 0.8672, 0.9133, 0.3642], ["O", 0.887, 0.0279, 0.8427], ["O", 0.071, 0.3938, 0.6184], ["Ti", 0.7137, 0.8085, 0.3198], ["O", 0.6003, 0.3293, 0.4798], ["O", 0.2846, 0.3709, 0.6837], ["O", 0.5185, 0.5231, 0.484], ["O", 0.2113, 0.8219, 0.4575], ["O", 0.0958, 0.6916, 0.7451], ["Ti", 0.1653, 0.1906, 0.7098], ["O", 0.7165, 0.5404, 0.5572], ["O", 0.5507, 0.1107, 0.7345], ["Ti", 0.2623, 0.4855, 0.6346], ["O", 0.7218, 0.6638, 0.2894], ["O", 0.6824, 0.9765, 0.4247], ["O", 0.1744, 0.1919, 0.7902], ["Ti", 0.0297, 0.0238, 0.8077], ["O", 0.5925, 0.2984, 0.6413], ["Ti", 0.5334, 0.6952, 0.7318], ["O", 0.4089, 0.5049, 0.3249], ["O", 0.8533, 0.3144, 0.3978], ["O", 0.08, 0.545, 0.389], ["O", 0.7621, 0.0482, 0.7398], ["Ti", 0.1105, 0.7676, 0.8239], ["Ti", 0.8589, 0.2479, 0.5691], ["O", 0.2891, 0.8941, 0.7866], ["O", 0.3857, 0.7225, 0.7478], ["Y", 0.1987, 0.4591, 0.3384], ["O", 0.3078, 0.4691, 0.5612], ["O", 0.8745, 0.422, 0.588], ["Ti", 0.0177, 0.885, 0.3519], ["O", 0.3071, 0.1408, 0.7008], ["Y", 0.5375, 0.272, 0.3833], ["O", 0.8356, 0.2529, 0.8049], ["Ti", 0.7336, 0.4576, 0.6204], ["O", 0.6834, 0.3233, 0.8831], ["O", 0.93, 0.7073, 0.3766], ["O", 0.0731, 0.903, 0.839], ["O", 0.8964, 0.5846, 0.6657], ["O", 0.962, 0.4344, 0.7193], ["O", 0.2032, 0.7451, 0.8834], ["O", 0.7878, 0.201, 0.6525], ["O", 0.0133, 0.9974, 0.7294], ["O", 0.0918, 0.973, 0.5356], ["O", 0.0098, 0.2134, 0.7042], ["O", 0.9287, 0.8435, 0.6361], ["Ti", 0.8774, 0.2432, 0.7216], ["O", 0.7116, 0.7893, 0.702], ["Ti", 0.0533, 0.1047, 0.5437], ["Ti", 0.9757, 0.4638, 0.4567], ["O", 0.4008, 0.0833, 0.5702], ["O", 0.7878, 0.7206, 0.4701], ["Y", 0.0005, 0.7887, 0.4844], ["O", 0.7144, 0.3854, 0.3151], ["O", 0.7968, 0.1109, 0.3273], ["O", 0.8632, 0.6919, 0.76], ["O", 0.4106, 0.883, 0.3708], ["O", 0.9028, 0.1121, 0.5781], ["O", 0.1246, 0.5609, 0.5056], ["O", 0.1821, 0.2281, 0.4889], ["O", 0.6062, 0.8188, 0.8081], ["Ti", 0.2281, 0.7358, 0.5236], ["Ti", 0.7269, 0.0115, 0.8156], ["Ti", 0.7922, 0.5709, 0.325], ["O", 0.5032, 0.5443, 0.7599], ["O", 0.5984, 0.1396, 0.3363], ["Y", 0.8531, 0.9927, 0.6621], ["Ti", 0.0196, 0.5155, 0.6459], ["O", 0.9421, 0.5979, 0.2818], ["O", 0.8287, 0.9324, 0.2526], ["Ti", 0.6315, 0.2323, 0.8146], ["Ti", 0.7968, 0.2706, 0.3241], ["Ti", 0.0956, 0.6613, 0.3259], ["O", 0.1035, 0.9763, 0.4183], ["Y", 0.5122, 0.3729, 0.7216], ["O", 0.9388, 0.2948, 0.4949], ["O", 0.6404, 0.7994, 0.5311], ["Ti", 0.2178, 0.1761, 0.4071], ["O", 0.3809, 0.3308, 0.4185], ["Ti", 0.2713, 0.7679, 0.7188], ["H", 0.928, 0.9636, 0.2549], ["H", 0.1294, 0.9733, 0.2543], ["H", 0.9889, 0.4341, 0.26], ["H", 0.816, 0.0083, 0.2434], ["H", 0.6961, 0.2757, 0.9152], ["H", 0.5228, 0.792, 0.8292], ["H", 0.8984, 0.3256, 0.8298], ["H", 0.1486, 0.6609, 0.9038]]}, "definitions": "The barrier for holes is the channel's valence edge less the insulator's, and that for electrons is the insulator's conduction edge less the channel's. By our own rule, the glass's valence edge passes over one filled level for every 20 anions, which in oxides usually puts it 0.2 to 0.7 eV under the highest, and with nitrogen can put it further. Its conduction edge passes over up to as many empty levels that are spread over fewer than ten atoms.", "run_times": ["r²SCAN and HSE06 on the channel in our DFT code, 2 runs (3 to 12 atoms): 24 to 45 s each on 16 vCPUs (AMD EPYC, Intel Xeon).", "melt, quench and vibrations of the glass with PET-MAD, 6 runs (116 atoms): 1,840 to 1,941 s each on 4 vCPUs (AMD EPYC).", "r²SCAN relaxation of the glass in our DFT code, 6 runs (116 atoms): 172 to 366 s each on 16 vCPUs (AMD EPYC).", "levels of the glass in our DFT code, once with HSE06 and twice with dielectric-dependent PBE0, 6 runs (116 atoms): 298 to 775 s each on 16 vCPUs (AMD EPYC, Intel Xeon).", "melt and quench of the film with PET-MAD, 16 runs (128 atoms): 1,199 to 2,497 s each on 4 vCPUs (AMD EPYC, Intel Xeon).", "relaxation of the sheet on the film with PET-MAD and D3, 16 runs (164 atoms): 363 to 885 s each on 4 vCPUs (AMD EPYC, Intel Xeon).", "r²SCAN+rVV10 relaxation of the stack in our DFT code, 16 runs (164 atoms): 93 to 292 s each on 16 vCPUs (AMD EPYC, Intel Xeon)."]}